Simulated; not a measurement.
{"formula": "Ca8Y", "space_group": "I4/mmm", "property": "orbital make-up of the electronic states", "method": {"name": "r²SCAN, with Löwdin's projections of the states", "program": "our DFT code", "known_error": "In our tests on 61 crystals, our DFT code and VASP agreed within 0.05 eV on a centre and 1 point on a share nine times in ten, but another choice of orbitals often changes a share by 10 to 60% of itself, and typically moves a centre by 0.1 eV, or by 0.3 for an early metal's d and 0.7 for a metal's p."}, "notes": ["Our DFT code projects the states on free atoms' orbitals, made orthogonal by Löwdin's method, and our own script averages over energy, so counts and shares are approximate."], "caution": "The crystal's structure or ground state is in some doubt; see the notes after the results.", "values": {"filled_shells": null, "shares_at_the_fermi_level_percent": null}, "structure": {"cell": {"a": 11.715, "c": 5.477}, "sites": [["Ca", "8h", 0.3371, 0.3371, 0], ["Ca", "8i", 0.3289, 0, 0], ["Y", "2a", 0, 0, 0]], "relaxed_in": "r²SCAN", "starting_structure": "a calculated one from the Alexandria database"}, "ground_state": {"method": "r²SCAN", "program": "our DFT code", "energy_above_hull_meV_per_atom": 52, "magnetic_order": "antiferromagnetic"}, "notes_on_the_results": {"notes": ["A run for this analysis departs from the ground state's: a moment differs by 0.58 μB. So one of the two isn't converged, or they are in different states. For that reason its figures, which follow, don't count as the crystal's values. Filled states per atom, of the shells that this analysis covers, with their centre, and in brackets their mean energies around the 10% and the 90% mark: Y 4d, 2.2 electrons at −0.60 eV (−1.51 to −0.12). Energies are from the Fermi level, and states are counted down to −17 eV. A shell may have gaps between its marks, and a little weight in a distant band can pull either one far out. The d shell of Y is wide enough to take in part of its neighbours' states, so its count can be too high.", "A run for this analysis departs from the ground state's: a moment differs by 0.58 μB. So one of the two isn't converged, or they are in different states. For that reason its figures, which follow, don't count as the crystal's values. States at the Fermi level, per eV and per atom of each element: Ca 3d 0.740 and Y 4d 1.694. So the states there are 57% Ca 3d, 16% Y 4d and 27% in other orbitals. The d shells of Ca and Y are wide enough to take in part of their neighbours' states, so their shares can be too high. All the states, of both spins, per eV and atom: 1.164 at the Fermi level. Below it they average 1.168 over 0.3 eV and 0.841 over 1.5 eV, and above it 1.262 and 1.649. Within 1.5 eV of the Fermi level, and averaged over about 0.1 eV, that density is highest (2.21) at +1.00 eV. It is lowest (0.53) at −1.40 eV.", "The remaining notes are on the crystal's structure and ground state.", "Only some starts reach its moments, and DFT often gives such a metal moments that the real one lacks, so this one's may not be real."]}, "run_times": {"this_property": ["Our DFT code, r²SCAN single point with density of states, 8 runs (18 atoms, 448-point k-mesh for the density of states, spin-polarised): from 4.2 min (100 k-points) to 12 min (294 k-points) on 16 vCPUs (AMD EPYC), summing to 65 min.", "Of these, the runs added for the analysis of the shells (methods run: r²SCAN) used 8.3 vCPU-hours.", "Of these, the runs added for the analysis of the Fermi level (methods run: r²SCAN) used 8.9 vCPU-hours.", "A calculation may also rest on runs that weren't added for it."]}}